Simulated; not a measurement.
{"formula": "PdTiO4", "space_group": "Cmmm", "property": "Bader charges", "method": {"name": "r²SCAN, with Bader's analysis of the density", "program": "our DFT code", "known_error": "In our tests on over 100 crystals, our DFT code's and VASP's mean charges of an element differed by 0.01 e in the median, and by about 0.3 e at most, in perchlorates, where our DFT code's match a calculation with all the electrons."}, "notes": ["Sites are numbered by element in the order of the structure's list, and are given only where an element's atoms differ by 0.05 e or more.", "A Bader charge is not an oxidation state: in a salt it's usually smaller, and in an alloy it also counts how the atoms share the space.", "Our own script averages the atoms' charges, and gives any maximum of the density on a bond between two like atoms of a non-metal or metalloid to those atoms.", "Electrons between the atoms, as in an electride, count as an atom's unless the density has a maximum there."], "caution": "The crystal's structure or ground state is in some doubt; see the notes after the results.", "values": {"mean_charges_e": {"Pd": 1.62, "Ti": 2.37, "O": -1.0}, "charges_of_unlike_sites_e": {"O1": -1.06, "O2": -0.93}, "mean_basin_volumes_Å3": {"Pd": 10.6, "Ti": 6.9, "O": 11.4}}, "structure": {"cell": {"a": 6.418, "b": 6.478, "c": 3.035}, "sites": [["Pd", "2a", 0, 0, 0], ["Ti", "2c", 0.5, 0, 0.5], ["O", "4g", 0.3089, 0, 0], ["O", "4j", 0, 0.1965, 0.5]], "relaxed_in": "r²SCAN", "starting_structure": "a calculated one from the Open Quantum Materials Database"}, "ground_state": {"method": "r²SCAN", "program": "our DFT code", "energy_above_hull_meV_per_atom": 26, "magnetic_order": "none"}, "notes_on_the_results": {"notes": ["The remaining notes are on the crystal's structure and ground state.", "The ground state's bands, in r²SCAN, touch or overlap only slightly, and that functional can close a real gap."]}, "run_times": {"this_property": ["Our DFT code, r²SCAN single point with Bader charges (6 atoms, 1,440 k-points): 13 s on 4 vCPUs (AMD EPYC)."]}}